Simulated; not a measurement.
{"formula": "OsC6N4H8Cl4", "space_group": "P-1", "property": "orbital make-up of the electronic states", "method": {"name": "r²SCAN+rVV10, with Löwdin's projections of the states", "program": "our DFT code", "known_error": "In our tests on 61 crystals, our DFT code and VASP agreed within 0.05 eV on a centre and 1 point on a share nine times in ten, but another choice of orbitals often changes a share by 10 to 60% of itself, and typically moves a centre by 0.1 eV, or by 0.3 for an early metal's d and 0.7 for a metal's p."}, "notes": ["Our DFT code projects the states on free atoms' orbitals, made orthogonal by Löwdin's method, and our own script averages over energy, so counts and shares are approximate.", "A shell's centre is the mean energy of the middle 80% of its filled states, over all its element's atoms, and its marks are the means around their 10% and 90% points. Its count includes its share of the bonds, so a formally empty shell has one too.", "Energies are from the valence-band top, and states are counted down to −12 eV. A shell may have gaps between its marks, so its centre is a mean and needn't be a level. Weight in a distant band can pull a mark far out, and the centre too.", "The shares of the highest filled and the lowest empty state are means over any states that are degenerate with them. Those within 0.3 eV can differ, since a flatter band nearby can outweigh that state.", "The rest of the states lies in shells that aren't named, such as most elements' outer s, or in no orbital, as between the atoms. Most metals' empty p shells aren't projected on, so their neighbours' counts and shares take in part of that weight.", "These states are calculated without spin–orbit coupling, which would split Os 5d.", "The remaining notes are on the crystal's structure and ground state.", "Without a U, the gap in r²SCAN+rVV10 of a compound with moments on an open d shell can be several times too narrow.", "With spin–orbit coupling a gap in r²SCAN+rVV10 is usually too narrow, so it needn't be nearer the real one than the gap without.", "The magnetic orders were compared without spin–orbit coupling, which is strong on Os, and can change which is lowest.", "r²SCAN+rVV10 can choose the wrong magnetic order, or give one to a crystal that really has none."], "caution": "Some of these results are doubtful; see the notes after them.", "values": {"filled_shells": {"Os 5d": {"electrons_per_atom": 6.0, "centre_eV": -3.18, "lower_mark_eV": -6.1, "upper_mark_eV": -0.3}, "C 2p": {"electrons_per_atom": 2.8, "centre_eV": -5.33, "lower_mark_eV": -10.3, "upper_mark_eV": -1.5}, "N 2p": {"electrons_per_atom": 3.3, "centre_eV": -6.49, "lower_mark_eV": -10.9, "upper_mark_eV": -1.7}, "H 1s": {"electrons_per_atom": 0.6, "centre_eV": -7.48, "lower_mark_eV": -10.9, "upper_mark_eV": -5.1}, "Cl 3p": {"electrons_per_atom": 5.4, "centre_eV": -2.82, "lower_mark_eV": -5.0, "upper_mark_eV": -1.3}}, "shares_within_0.3_eV_of_the_valence_band_top_percent": {"Os 5d": 60, "Cl 3p": 35, "C 2p": 1, "N 2p": 1, "the rest": 1}, "shares_within_0.3_eV_of_the_conduction_band_bottom_percent": {"Os 5d": 65, "Cl 3p": 21, "C 2p": 10, "N 2p": 3, "the rest": 2}, "shares_of_the_highest_filled_state_percent": {"Os 5d": 60, "Cl 3p": 36, "C 2p": 2, "N 2p": 1, "the rest": 1}, "shares_of_the_lowest_empty_state_percent": {"Os 5d": 62, "C 2p": 20, "Cl 3p": 13, "N 2p": 4, "the rest": 1}}, "structure": {"cell": {"a": 6.47, "b": 7.015, "c": 7.412, "alpha": 114.78, "beta": 110.42, "gamma": 93.65}, "sites": [["Os", "1a", 0, 0, 0], ["C", "2i", 0.2844, 0.2962, 0.4914], ["C", "2i", 0.3707, 0.7518, 0.4605], ["C", "2i", 0.4957, 0.6421, 0.3501], ["N", "2i", 0.274, 0.1566, 0.2949], ["N", "2i", 0.4871, 0.1312, 0.3288], ["H", "2i", 0.1336, 0.3441, 0.5053], ["H", "2i", 0.194, 0.7563, 0.4028], ["H", "2i", 0.433, 0.5315, 0.1785], ["H", "2i", 0.4799, 0.9772, 0.7944], ["Cl", "2i", 0.1563, 0.7011, 0.9012], ["Cl", "2i", 0.1812, 0.1439, 0.8468]], "relaxed_in": "r²SCAN+rVV10", "starting_structure": "a measured one from the Crystallography Open Database"}, "ground_state": {"method": "r²SCAN+rVV10", "program": "our DFT code", "energy_above_hull_meV_per_atom": 229, "magnetic_order": "antiferromagnetic"}, "notes_on_the_results": {"notes": ["What a shell has below the lowest energy that is counted, as in the 2s bands of N, O and F, is left out, so its count can be short. That limit may run through a band here, so the marks and centres of C 2p, N 2p and H 1s may depend on it."]}, "run_times": {"this_property": ["Our DFT code, r²SCAN+rVV10 single point with density of states (46 atoms, 4×4×4 k-mesh, 336-point k-mesh for the density of states, spin-polarised): 2.8 min on 16 vCPUs (AMD EPYC)."]}}